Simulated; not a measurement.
{"formula": "MgAl2O4", "space_group": "Fd-3m", "property": "a dopant's or impurity's charge states, levels and formation energy", "of": {"defect": "Pd on Al's site"}, "series": ["Guests on Al's site in MgAl2O4 (Fd-3m)", "Pd on Al's site in different crystals"], "results": {"r²SCAN": {"method": {"name": "r²SCAN supercell at one k-point, searched from several starting structures in PBEsol, corrected for its size, and set against HSE06's band edges, with the energies of the states that are stable or nearly so from a larger supercell of 182 atoms", "program": "VASP 6.6.1 for the supercells and the alignment of the band edges, and our DFT code for the host's permittivities, gap in HSE06 and competing phases, with our own scripts for the search, the relaxations and the size correction", "known_error": "As it's run here, against 33 measured levels of 4d and 5d metals on a site (21 in Si or Ge), this method was 0.18 eV off on average, or 14% of the gap (35% at worst), and mostly too high, where guessing mid-gap is 26% off. Any that it didn't find in the gap (5) count as at its edge. That passed our mark. The tests of the method as it's run here weren't blind: the calculation, and our rules for which values count, were refined after results on those cases had been seen, though nothing was fitted to them. Formation energies were checked only for 8 interstitial 3d metals in Si, and were 0.43 eV (16%) from measured ones on average, and mostly too low.", "formation_energies": "They are VASP's, all lowered by 0.07 eV, which is our DFT code's difference from it on single points at a charge of 0, each with its own elements. That is because VASP's PAW files here are lighter."}, "values": {"host_band_gap_in_HSE06_eV": 7.18, "stable_charges": [1, 0, -1, -2, -3], "transition_levels": [{"charges": "+1/0", "above_valence_band_eV": 3.2, "below_conduction_band_eV": 3.98}, {"charges": "0/-1", "above_valence_band_eV": 3.97, "below_conduction_band_eV": 3.21}, {"charges": "-1/-2", "above_valence_band_eV": 5.79, "below_conduction_band_eV": 1.39}, {"charges": "-2/-3", "above_valence_band_eV": 6.42, "below_conduction_band_eV": 0.76}], "formation_energy_with_fermi_level_at_valence_band_top_eV": {"+1": -2.06, "0": 1.13, "-1": 5.1, "-2": 10.9, "-3": 17.32}, "formation_energy_with_fermi_level_in_mid_gap_eV": 1.13, "growth_for_these_energies": {"favours_the_defect": "most", "chemical_potentials_from_elements_at_0_K_eV": {"Pd": -0.08, "Al": -6.77}, "in_equilibrium_with": ["O₂ gas at 1000 K and 1 bar", "solid PdO from the Materials Project", "solid MgO from the Materials Project"]}, "unpaired_electrons": {"+1": 0, "0": 1, "-1": 2, "-2": 1, "-3": 0}, "capture_of_a_carrier": {"charge_before": -1, "captures": "hole", "zero_phonon_line_eV": 3.97, "relaxation_energy_eV": 1.25, "mean_phonon_energy_meV": 63, "huang_rhys_factor": 19.9, "classical_barrier_to_nonradiative_capture_eV": 1.47, "emission_peak_if_radiative_eV": 2.72, "emission_width_at_300_K_eV": 0.72}}, "bader_charges": {"method": "Bader's partition of r²SCAN's density in our DFT code, on VASP's structures and spins, in units of e. They are usually much smaller than formal charges.", "by_the_cell's_charge": {"+1": {"guest": 1.47, "atom_that_it_replaces": 2.59, "nearest_neighbours": [{"element": "O", "count": 6, "mean_charge": -1.42, "in_the_perfect_crystal": -1.73}]}, "0": {"guest": 1.21, "atom_that_it_replaces": 2.59, "nearest_neighbours": [{"element": "O", "count": 6, "mean_charge": -1.51, "in_the_perfect_crystal": -1.73}]}, "−1": {"guest": 0.94, "atom_that_it_replaces": 2.59, "nearest_neighbours": [{"element": "O", "count": 6, "mean_charge": -1.6, "in_the_perfect_crystal": -1.73}]}, "−2": {"guest": 0.45, "atom_that_it_replaces": 2.59, "nearest_neighbours": [{"element": "O", "count": 6, "mean_charge": -1.66, "in_the_perfect_crystal": -1.73}]}, "−3": {"guest": -0.24, "atom_that_it_replaces": 2.59, "nearest_neighbours": [{"element": "Mg", "count": 1, "mean_charge": 1.72, "in_the_perfect_crystal": 1.74}, {"element": "O", "count": 4, "mean_charge": -1.66, "in_the_perfect_crystal": -1.73}]}}}, "second_code": {"method": "Our DFT code repeated the stable states in r²SCAN as single points on VASP's structures and spins, with its own PAW files and its own energies of the elements. It then searched each for a lower electronic state, with the spin free and the atoms held. The structures, the band edges, any change in a larger supercell and any hydrogen-like estimate are taken from the first calculation, so those aren't checked.", "levels_above_valence_band": {"(+1/0)": {"VASP_eV": 3.2, "dft_eV": 3.21, "difference_as_percent_of_the_gap": 0.2}, "(0/−1)": {"VASP_eV": 3.97, "dft_eV": 3.95, "difference_as_percent_of_the_gap": -0.3}, "(−1/−2)": {"VASP_eV": 5.79, "dft_eV": 5.78, "difference_as_percent_of_the_gap": -0.3}, "(−2/−3)": {"VASP_eV": 6.42, "dft_eV": 6.42, "difference_as_percent_of_the_gap": -0.1}}, "formation_energy_from_the_elements_in_mid_gap": {"VASP_eV": 7.89, "dft_eV": 7.82, "difference_as_percent": -0.9}, "search_by_charge": {"+1": "It found no state more than 0.05 eV lower.", "0": "It found no state more than 0.05 eV lower.", "−1": "It found no state more than 0.05 eV lower.", "−2": "It found no state more than 0.05 eV lower.", "−3": "It found no state more than 0.05 eV lower."}}, "g0w0": {"method": "Our DFT code ran G₀W₀ from r²SCAN, without spin–orbit coupling, on the host's own cell, with a k-mesh of 3×3×3, and on the defect's closed shells, with the supercell's 84 sites and one k-point. A closed shell's quasiparticle gives the level with the atoms held, and our own code corrects that for the cell's size, taking its charge as a point. VASP's energy of the relaxation that follows is added where an electron leaves, and subtracted where one arrives. A level that takes several electrons at once is the mean of its steps. These levels weren't converged in the cell's size or checked against measurements, and a d or f level can depend strongly on the functional from which G₀W₀ starts.", "host's_gap_eV": 8.76, "levels": {"(+1/0)": {"r²SCAN's_level_as_percent_of_HSE06's_gap": 45, "no_value_in_G₀W₀": "A run gave no result."}, "(−2/−3)": {"r²SCAN's_level_as_percent_of_HSE06's_gap": 89, "G₀W₀'s_level_above_its_valence_band_eV": 7.33, "as_percent_of_its_gap": 84, "steps": [{"from_charge": -3, "to_charge": -2, "G₀W₀'s_level_with_the_atoms_held_eV": 5.62, "change_in_a_larger_supercell_eV": -0.29}]}}}}, "HSE06": {"method": {"name": "HSE06 supercell at one k-point, with the atoms relaxed from where r²SCAN left them after a search in PBEsol, and corrected for its size, with r²SCAN's changes of energy in a larger supercell of 182 atoms", "program": "Our DFT code, after the semilocal runs in VASP 6.6.1, with our own scripts for the search, the relaxations and the size correction", "known_error": "As it's run here, against 33 measured levels of 4d and 5d metals on a site (21 in Si or Ge), this method was 0.12 eV off on average, or 10% of the gap (32% at worst), and mostly too high, where guessing mid-gap is 26% off. Any that it didn't find in the gap (6) count as at its edge. That passed our mark. The tests of the method as it's run here weren't blind: the calculation, and our rules for which values count, were refined after results on those cases had been seen, though nothing was fitted to them."}, "values": {"host_band_gap_eV": 7.18, "stable_charges": [1, 0, -1, -2, -3], "transition_levels": [{"charges": "+1/0", "above_valence_band_eV": 2.99, "below_conduction_band_eV": 4.2}, {"charges": "0/-1", "above_valence_band_eV": 3.76, "below_conduction_band_eV": 3.43}, {"charges": "-1/-2", "above_valence_band_eV": 5.57, "below_conduction_band_eV": 1.62}, {"charges": "-2/-3", "above_valence_band_eV": 6.43, "below_conduction_band_eV": 0.75}], "capture_of_a_carrier": {"charge_before": -1, "captures": "hole", "zero_phonon_line_eV": 3.76, "relaxation_energy_eV": 1.39, "mean_phonon_energy_meV": 66, "huang_rhys_factor": 21.0, "classical_barrier_to_nonradiative_capture_eV": 1.0, "emission_peak_if_radiative_eV": 2.36, "emission_width_at_300_K_eV": 0.77}}}, "DD-RSH-CAM": {"method": {"name": "DD-RSH-CAM supercell at one k-point, with the atoms relaxed from where r²SCAN left them after a search in PBEsol, and corrected for its size, with r²SCAN's changes of energy in a larger supercell of 182 atoms", "program": "Our DFT code, after the semilocal runs in VASP 6.6.1, with our own scripts for the search, the relaxations and the size correction", "known_error": "As it's run here, against 31 measured levels of 4d and 5d metals on a site (21 in Si or Ge), this method was 0.17 eV off on average, or 13% of the gap (32% at worst), and mostly too high, where guessing mid-gap is 25% off. Any that it didn't find in the gap (6) count as at its edge. That passed our mark. It gave no value for 2 more. The tests of the method as it's run here weren't blind: the calculation, and our rules for which values count, were refined after results on those cases had been seen, though nothing was fitted to them."}, "values": {"host_band_gap_eV": 9.23, "stable_charges": [1, 0, -1, -2, -3], "transition_levels": [{"charges": "+1/0", "above_valence_band_eV": 4.0, "below_conduction_band_eV": 5.23}, {"charges": "0/-1", "above_valence_band_eV": 4.62, "below_conduction_band_eV": 4.61}, {"charges": "-1/-2", "above_valence_band_eV": 7.1, "below_conduction_band_eV": 2.13}, {"charges": "-2/-3", "above_valence_band_eV": 8.22, "below_conduction_band_eV": 1.02}], "capture_of_a_carrier": {"charge_before": -1, "captures": "hole", "zero_phonon_line_eV": 4.62, "relaxation_energy_eV": 1.61, "mean_phonon_energy_meV": 69, "huang_rhys_factor": 23.4, "classical_barrier_to_nonradiative_capture_eV": 1.4, "emission_peak_if_radiative_eV": 3.01, "emission_width_at_300_K_eV": 0.84}}}}, "formation_energy_from_the_elements_in_mid_gap": {"about": "The guest comes from its element at 0 K, and any atom that it replaces returns to its own, so no compound limits their chemical potentials. The Fermi level is in the middle of HSE06's gap, and each method has its own lowest charge there. The elements have r²SCAN's structures and magnetic orders in each method, but for weak moments and moves worth under 0.05 eV, and any change that r²SCAN found in a larger supercell is added in each. Unless it's noted otherwise, the r²SCAN and rev-vdW-DF2 values are VASP's, shifted by our DFT code's difference from it on single points in r²SCAN. The HSE06 value comes from the same code and supercells as its levels, with no dispersion forces. The rev-vdW-DF2 value comes from single points in VASP on r²SCAN's structures and spins, at each charge within 0.5 eV of the lowest in r²SCAN. HSE06's and rev-vdW-DF2's formation energies haven't been checked against measurements. HSE06's value rests on elemental Pd, and a hybrid is poorly suited to a metal with partly filled d bands.", "r²SCAN": {"program": "VASP, shifted towards our DFT code", "charge": 0, "energy_eV": 7.82}, "HSE06": {"program": "our DFT code", "charge": 0, "energy_eV": 7.64, "by_charge_with_fermi_level_at_valence_band_top_eV": {"+1": 4.65, "0": 7.64, "−1": 11.39, "−2": 16.96, "−3": 23.39}}, "rev-vdW-DF2": {"program": "VASP, shifted towards our DFT code", "charge": 0, "energy_eV": 7.76}, "agreement": {"on_the_sign": "they agree", "spread_eV": 0.18, "spread_as_percent_of_the_mean_size": 2}}, "explaining_quantities": {"about": "These are for the first supercell, and the charges that came out stable, except those whose energy is only an estimate. Each functional relaxes from the last one's structure, and stops once it's predicted to gain under 8 meV more (16 in r²SCAN, after its first step), so distances may be a few hundredths of an Å off its own minimum, or still the last one's. One k-point can split bonds that should be equal, by as much as 6% for a soft centre in a narrow gap, and so a splitting of that size doesn't show a real distortion. A guest's move off its site may be false too. Orbitals are Kohn–Sham ones at the supercell's one k-point, which misses the band edges, and count from that functional's own valence-band top with no correction for the cell's charge, so they aren't transition levels. The nearest atoms needn't all be bonded.", "host_band_edges_on_r²SCAN's_structure_with_the_mean_potentials_aligned": {"r²SCAN": {"valence_band_top_eV": 0.0, "conduction_band_bottom_eV": 6.2}, "HSE06": {"valence_band_top_eV": -0.86, "conduction_band_bottom_eV": 6.32}}, "host_static_permittivity_in_r²SCAN_principal_values": [8.0, 8.0, 8.0], "r²SCAN": {"moments_and_shares": "within VASP's atomic spheres", "nearest_atoms_of_the_replaced_atom_Å": {"O": [1.92, 1.92, 1.92, 1.92, 1.92, 1.92]}, "by_charge": {"+1": {"nearest_atoms_Å": {"O": [2.0, 2.0, 2.0, 2.0, 2.0, 2.01]}, "guest_off_its_site_Å": 0.01, "largest_move_of_a_host_atom_Å": 0.09, "the_cell's_moment_μB": 0, "highest_filled_orbital": {"eV": -0.1, "percent_on_the_guest": 0}, "lowest_empty_orbital": {"eV": 2.79, "percent_on_the_guest": 55}}, "0": {"nearest_atoms_Å": {"O": [2.03, 2.04, 2.04, 2.04, 2.2, 2.2]}, "guest_off_its_site_Å": 0.0, "largest_move_of_a_host_atom_Å": 0.3, "the_cell's_moment_μB": 1, "moment_on_the_guest_μB": 0.59, "highest_filled_orbital": {"eV": 2.26, "percent_on_the_guest": 53}, "lowest_empty_orbital": {"eV": 3.19, "percent_on_the_guest": 58}}, "-1": {"no_atom_moved_in_this_functional": true, "nearest_atoms_Å": {"O": [2.17, 2.17, 2.17, 2.17, 2.18, 2.18]}, "guest_off_its_site_Å": 0.0, "largest_move_of_a_host_atom_Å": 0.28, "the_cell's_moment_μB": 2, "moment_on_the_guest_μB": 1.31, "highest_filled_orbital": {"eV": 2.75, "percent_on_the_guest": 57}, "lowest_empty_orbital": {"eV": 4.62, "percent_on_the_guest": 72}}, "-2": {"nearest_atoms_Å": {"O": [2.21, 2.21, 2.21, 2.21, 2.53, 2.53]}, "guest_off_its_site_Å": 0.0, "largest_move_of_a_host_atom_Å": 0.63, "the_cell's_moment_μB": 1, "moment_on_the_guest_μB": 0.76, "highest_filled_orbital": {"eV": 3.92, "percent_on_the_guest": 79}, "lowest_empty_orbital": {"eV": 5.4, "percent_on_the_guest": 78}}, "-3": {"nearest_atoms_Å": {"O": [2.14, 2.48, 2.53], "Mg": [2.48, 2.6], "Al": [2.59]}, "guest_off_its_site_Å": 0.92, "largest_move_of_a_host_atom_Å": 0.77, "the_cell's_moment_μB": 0, "highest_filled_orbital": {"eV": 3.92, "percent_on_the_guest": 76}, "lowest_empty_orbital": {"eV": 7.0, "percent_on_the_guest": 23}}}}, "HSE06": {"moments_and_shares": "Hirshfeld's and Voronoi's, in our DFT code", "nearest_atoms_of_the_replaced_atom_Å": {"O": [1.92, 1.92, 1.92, 1.92, 1.92, 1.92]}, "by_charge": {"+1": {"nearest_atoms_Å": {"O": [1.97, 1.97, 1.97, 1.98, 1.98, 1.98]}, "guest_off_its_site_Å": 0.01, "largest_move_of_a_host_atom_Å": 0.07, "the_cell's_moment_μB": 0, "highest_filled_orbital": {"eV": -0.11, "percent_on_the_guest": 0}, "lowest_empty_orbital": {"eV": 4.32, "percent_on_the_guest": 47}}, "0": {"nearest_atoms_Å": {"O": [2.01, 2.01, 2.01, 2.01, 2.18, 2.18]}, "guest_off_its_site_Å": 0.0, "largest_move_of_a_host_atom_Å": 0.28, "the_cell's_moment_μB": 1, "moment_on_the_guest_μB": 0.59, "highest_filled_orbital": {"eV": 2.17, "percent_on_the_guest": 40}, "lowest_empty_orbital": {"eV": 4.75, "percent_on_the_guest": 51}}, "-1": {"nearest_atoms_Å": {"O": [2.16, 2.16, 2.16, 2.16, 2.17, 2.17]}, "guest_off_its_site_Å": 0.0, "largest_move_of_a_host_atom_Å": 0.28, "the_cell's_moment_μB": 2, "moment_on_the_guest_μB": 1.33, "highest_filled_orbital": {"eV": 2.59, "percent_on_the_guest": 45}, "lowest_empty_orbital": {"eV": 6.09, "percent_on_the_guest": 64}}, "-2": {"nearest_atoms_Å": {"O": [2.19, 2.19, 2.19, 2.19, 2.51, 2.51]}, "guest_off_its_site_Å": 0.0, "largest_move_of_a_host_atom_Å": 0.61, "the_cell's_moment_μB": 1, "moment_on_the_guest_μB": 0.75, "highest_filled_orbital": {"eV": 3.81, "percent_on_the_guest": 67}, "lowest_empty_orbital": {"eV": 7.21, "percent_on_the_guest": 70}}, "-3": {"nearest_atoms_Å": {"O": [2.13, 2.46, 2.52], "Mg": [2.51, 2.62], "Al": [2.61]}, "guest_off_its_site_Å": 0.89, "largest_move_of_a_host_atom_Å": 0.75, "the_cell's_moment_μB": 0, "highest_filled_orbital": {"eV": 4.06, "percent_on_the_guest": 65}, "lowest_empty_orbital": {"eV": 8.04, "percent_on_the_guest": 9}}}}, "DD-RSH-CAM": {"moments_and_shares": "Hirshfeld's and Voronoi's, in our DFT code", "nearest_atoms_of_the_replaced_atom_Å": {"O": [1.91, 1.91, 1.91, 1.91, 1.91, 1.91]}, "by_charge": {"+1": {"nearest_atoms_Å": {"O": [1.96, 1.96, 1.96, 1.96, 1.96, 1.96]}, "guest_off_its_site_Å": 0.0, "largest_move_of_a_host_atom_Å": 0.06, "the_cell's_moment_μB": 0, "highest_filled_orbital": {"eV": -0.11, "percent_on_the_guest": 0}, "lowest_empty_orbital": {"eV": 6.85, "percent_on_the_guest": 49}}, "0": {"nearest_atoms_Å": {"O": [2.0, 2.0, 2.0, 2.0, 2.18, 2.18]}, "guest_off_its_site_Å": 0.0, "largest_move_of_a_host_atom_Å": 0.27, "the_cell's_moment_μB": 1, "moment_on_the_guest_μB": 0.65, "highest_filled_orbital": {"eV": 1.89, "percent_on_the_guest": 34}, "lowest_empty_orbital": {"eV": 7.16, "percent_on_the_guest": 53}}, "-1": {"nearest_atoms_Å": {"O": [2.16, 2.16, 2.16, 2.16, 2.17, 2.17]}, "guest_off_its_site_Å": 0.0, "largest_move_of_a_host_atom_Å": 0.27, "the_cell's_moment_μB": 2, "moment_on_the_guest_μB": 1.44, "highest_filled_orbital": {"eV": 2.12, "percent_on_the_guest": 36}, "lowest_empty_orbital": {"eV": 9.07, "percent_on_the_guest": 67}}, "-2": {"nearest_atoms_Å": {"O": [2.21, 2.21, 2.21, 2.21, 2.48, 2.48]}, "guest_off_its_site_Å": 0.0, "largest_move_of_a_host_atom_Å": 0.59, "the_cell's_moment_μB": 1, "moment_on_the_guest_μB": 0.81, "highest_filled_orbital": {"eV": 3.85, "percent_on_the_guest": 65}, "lowest_empty_orbital": {"eV": 10.08, "percent_on_the_guest": 4}}, "-3": {"nearest_atoms_Å": {"O": [2.12, 2.47, 2.53], "Mg": [2.51, 2.61]}, "guest_off_its_site_Å": 0.9, "largest_move_of_a_host_atom_Å": 0.74, "the_cell's_moment_μB": 0, "highest_filled_orbital": {"eV": 4.34, "percent_on_the_guest": 65}, "lowest_empty_orbital": {"eV": 10.18, "percent_on_the_guest": 7}}}}}, "structure": {"host": {"relaxed_in": "r²SCAN", "relaxed_by": "our DFT code", "origin_choice": 2, "cell": {"a": 8.085}, "sites": [["Mg", "8a", 0.125, 0.125, 0.125], ["Al", "16d", 0.5, 0.5, 0.5], ["O", "32e", 0.2636, 0.2636, 0.2636]], "starting_structure": "a measured one from the Crystallography Open Database"}, "defect_in_r²SCAN": {"supercell_vectors_Å": [[-8.085, -4.042, 4.042], [-4.042, 4.042, 8.085], [-4.042, 8.085, -4.042]], "the_16_nearest_atoms_from_the_guest_by_charge_Å": {"+1": [["O", -0.14, -0.14, -1.99], ["O", 1.99, 0.14, 0.14], ["O", -0.15, -1.99, -0.14], ["O", 0.13, 0.14, 1.99], ["O", 0.14, 1.99, 0.14], ["O", -2.0, -0.14, -0.14], ["Al", 2.06, 0.02, 2.07], ["Al", -0.02, -2.07, -2.07], ["Al", 2.07, 2.07, 0.02], ["Al", -2.07, -0.02, -2.07], ["Al", 0.01, 2.07, 2.07], ["Al", -2.08, -2.07, -0.02], ["O", 1.92, 1.92, 1.92], ["O", -1.93, -1.92, -1.92], ["Mg", 1.03, -3.05, 1.04], ["Mg", 3.05, -1.03, -1.03]], "0": [["O", -2.02, -0.18, -0.15], ["O", 2.02, 0.18, 0.15], ["O", 0.16, 0.18, 2.02], ["O", -0.15, -0.18, -2.02], ["O", 0.19, 2.19, 0.19], ["O", -0.18, -2.19, -0.19], ["Al", -2.06, -0.04, -2.06], ["Al", 2.06, 0.04, 2.06], ["Al", -2.05, -2.1, -0.03], ["Al", 0.03, 2.09, 2.05], ["Al", -0.03, -2.09, -2.05], ["Al", 2.05, 2.1, 0.03], ["Mg", -3.02, 1.02, 1.01], ["Mg", -1.01, -1.02, 3.02], ["Mg", 1.02, 1.02, -3.03], ["Mg", 3.03, -1.02, -1.02]], "-1": [["O", 2.15, 0.2, 0.2], ["O", -2.15, -0.2, -0.2], ["O", 0.2, 0.2, 2.15], ["O", -0.2, -0.2, -2.15], ["O", 0.2, 2.16, 0.2], ["O", -0.2, -2.16, -0.2], ["Al", 2.05, 0.05, 2.05], ["Al", -2.06, -0.05, -2.05], ["Al", 2.06, 2.06, 0.04], ["Al", 0.04, 2.06, 2.06], ["Al", -0.04, -2.06, -2.06], ["Al", -2.06, -2.06, -0.04], ["Mg", 1.0, 1.02, -3.02], ["Mg", 3.02, -1.02, -1.0], ["Mg", -1.0, -1.02, 3.02], ["Mg", -3.02, 1.02, 1.0]], "-2": [["O", 2.18, 0.27, 0.22], ["O", -2.18, -0.27, -0.22], ["O", -0.22, -0.27, -2.18], ["O", 0.22, 0.27, 2.18], ["O", 0.28, 2.49, 0.29], ["O", -0.28, -2.5, -0.28], ["Al", -2.06, -0.1, -2.06], ["Al", 2.06, 0.1, 2.06], ["Al", 0.06, 2.12, 2.07], ["Al", 2.07, 2.12, 0.06], ["Al", -0.06, -2.12, -2.07], ["Al", -2.07, -2.12, -0.06], ["Mg", 0.97, 1.0, -2.97], ["Mg", -2.97, 1.0, 0.97], ["Mg", 2.97, -1.0, -0.97], ["Mg", -0.97, -1.0, 2.97]], "-3": [["O", 0.9, 1.85, 0.37], ["O", -1.82, -1.09, -0.23], ["O", 0.26, -1.04, -2.23], ["Mg", -0.5, 2.24, -0.94], ["O", 0.77, -0.51, 2.36], ["Al", 0.56, 1.32, 2.16], ["Mg", -2.38, 0.28, 1.02], ["Al", -1.55, -0.86, -2.03], ["O", 2.66, -0.5, 0.27], ["Al", 2.63, 1.33, 0.13], ["O", -1.66, 1.19, -2.15], ["O", 0.29, -2.97, -0.16], ["O", -1.41, 1.44, 2.27], ["Mg", 1.47, 0.26, -2.85], ["Al", -1.52, -2.85, 0.0], ["Al", 2.54, -0.7, 2.08]]}}}, "notes": {"on all the methods": ["Charges from +1 to −3 were calculated, in a supercell of 84 atoms whose images lie 9.9 Å apart. There, at one mean-value k-point, away from Γ, VASP relaxed 56 defect structures with PBEsol, and then, with r²SCAN, the best at each charge that the defect held. A relaxation stops, often at its first step in the second functional, once it is predicted to gain under 4 meV more in the first or 8 meV in the second (16 after its first step), and that gain is counted. One that runs out of steps may have up to 50 meV left. The size correction (after Kumagai and Oba) uses a static permittivity of 8.0. Of the structures in PBEsol, 28 began from random distortions, at charges of +1, 0, −1, −2 and −3. Where PBEsol left other forms near the best there, the lowest few were relaxed in r²SCAN too. Last, seven in PBEsol began from the best structure of a nearby charge. That stage found no clearly lower state that is counted.", "Only the nearest neighbours are listed, so longer bonds may be left out.", "Every value leaves out spin–orbit coupling, which in r²SCAN hardly changes the host's gap.", "The host was relaxed with its symmetry kept. On a coarser k-mesh that both codes took, VASP's gap with the supercell's PAW files differs from our DFT code's in HSE06 by −0.018 eV (−0.3%), and in DD-RSH-CAM by −0.079 eV (−0.9%). The conduction-band bottom is set by our DFT code's gap, so depths below it from VASP's cells would change by as much against VASP's own.", "DD-RSH-CAM's share of exact exchange comes from the electronic permittivity in r²SCAN, and wasn't made self-consistent. Fitted to the screening in the random-phase approximation on r²SCAN's bands, its inverse range is 1.50 Å⁻¹.", "The search can still miss a lower structure. In 91 settled defects of a random sample, twelve further random starting structures at each charge that they held lowered the least energy at some Fermi level by over 0.1 eV in 11, in r²SCAN's first supercell. The median of those falls was 0.4 eV (17% of the gap), and the largest 1.9 eV. Counting unstable charges too, 27 of 424 states fell by over 0.1 eV. This record's values include no such further random structures.", "To scale any error here, 0.1 eV is 1.4% of this crystal's gap in HSE06. The tests and other runs of ours that the methods' notes cite mostly used earlier builds of the programs."], "on r²SCAN": ["Aligned by the mean electrostatic potential, HSE06's valence-band top lies 0.86 eV below r²SCAN's, and its conduction-band bottom 0.11 eV above r²SCAN's, whose gap is 6.20 eV with the supercell's settings. Unless it is said below, a deep level stays put while those edges move, so its depth changes by that edge's shift.", "With r²SCAN, VASP also relaxed the states that are stable or nearly so in a larger supercell, of 182 atoms whose images lie 12.8 Å apart, and corrected them likewise. That changed their energies by −0.06 eV at +1, −0.05 eV at 0, −0.10 eV at −1, −0.13 eV at −2 and −0.42 eV at −3. The results include those changes, while the structures and the relaxation that follows a capture are the first cell's. Any other charge takes the change of the nearest one that was repeated. Counting from the valence-band top, the first cell alone gave (+1/0) at 3.19 eV; (0/−1) at 4.02 eV; (−1/−2) at 5.83 eV; (−2/−3) at 6.71 eV. A still larger cell might move (−2/−3) by up to as much again, either way.", "At a charge of −1, with two unpaired electrons and 67% of the atoms' spin on one Pd, it has 6 O at 2.17 Å, where Al had 6 O at 1.92 Å. At a charge of −2, with one unpaired electron and 74% of the atoms' spin on one Pd, it has 6 O at 2.21 to 2.53 Å, where Al had 6 O at 1.92 Å. At a charge of 0, with one unpaired electron and 61% of the atoms' spin on one Pd, it has 6 O at 2.03 to 2.20 Å, where Al had 6 O at 1.92 Å. At a charge of +1, it has 6 O at 2.00 Å, where Al had 6 O at 1.92 Å.", "At a charge of −1 the defect can capture a hole from the valence-band top, which frees 3.97 eV. The atoms then move, by 1.4 amu^½ Å in mass-weighted distance, and give 1.25 eV to phonons, so the emission peaks at 2.72 eV. Of that relaxation, 0.45 eV is the correction for the cell's size, mostly for the ions' polarisation beyond it. The motion and its forces are only those within the cell. By the forces that set off that motion, the phonons' mean energy is 63 meV, and so the Huang–Rhys factor is 20. That makes the band 0.66 eV wide at half its height in the cold, and 0.72 eV at 300 K. The two states' parabolas cross 1.5 eV up, which is the classical barrier to capture without light. Any error in HSE06's gap passes into these energies. Stiff modes rule the phonons' mean energy, so the Huang–Rhys factor is a lower bound. This isn't the light of a transition within Pd's own d or f shells, which wasn't calculated. The hole is taken from its band's edge, though by this method it first traps itself in this crystal, by 0.67 eV, which would lower the zero-phonon line by as much. In our tests of an earlier version of this method in GaN, emission peaks were 0.15 to 0.9 eV too low, or 4 to 26% of its gap.", "Where Pd has a partly filled d or f shell, its levels are less sure, since r²SCAN misplaces such a shell.", "O₂ is taken as no richer than at 1000 K and 1 bar, and all else is at 0 K. With the Fermi level less than 2.06 eV above the valence-band top, or less than 2.08 eV below the conduction-band bottom, its energy is below zero, so it would form until it had pushed the Fermi level back.", "The size correction reaches 2.2 eV in the first supercell, so the energy at a charge of −3 is less sure. HSE06 often makes so wide a gap too narrow, by a few tenths of an eV or, in the widest, by over 2 eV, so levels may lie further from one edge or both than is given, and one just inside the true gap may be missed. The edges' error also passes into the formation energies of charged states, and of those with a shallow or localised carrier.", "The chemical potentials rest on energies at 0 K in r²SCAN, by our DFT code, of the elements, the host and any competing phases, each relaxed within its symmetry and searched for lower magnetic states in small cells. Those phases were picked from lists of known and predicted crystals by earlier calculations and learned potentials' estimates, so one may have been missed. Unmeasured cells that seem to be only the host with a little of the guest weren't counted."], "on HSE06": ["Our DFT code then relaxed the perfect cell and five of the defect's structures in HSE06, on the same lattice. The perfect cell's atoms hardly moved. The valence-band top and the gap of 7.18 eV are HSE06's by our DFT code for the crystal's own cell, whose atoms were relaxed likewise, but on a k-mesh and with its symmetry kept. That hardly changed the gap.", "At each structure's end our DFT code searched for a lower electronic state, with the net spin free. The atoms were held in that search, so it can miss a state that is lower only once they have moved. For the states that count it found none more than 0.03 eV lower.", "With r²SCAN, VASP also relaxed the states that are stable or nearly so in a larger supercell, of 182 atoms whose images lie 12.8 Å apart, and corrected them likewise. That changed their energies by −0.06 eV at +1, −0.05 eV at 0, −0.10 eV at −1, −0.13 eV at −2 and −0.42 eV at −3. HSE06 wasn't run in that cell, and its energies at those charges are given the same changes. A still larger cell might move a level by up to as much again, either way. Any other charge takes the change of the nearest one that was repeated.", "As the Fermi level rises through the gap, the defect's charge goes from +1 to 0, then −1, then −2, then −3. (+1/0) lies 2.99 eV above the valence-band top and 4.20 eV below the conduction-band bottom. (0/−1) lies 3.76 eV above the valence-band top and 3.43 eV below the conduction-band bottom. (−1/−2) lies 5.57 eV above the valence-band top and 1.62 eV below the conduction-band bottom. (−2/−3) lies 6.43 eV above the valence-band top and 0.75 eV below the conduction-band bottom.", "Counting from the valence-band top, the study from r²SCAN's energies, in the same gap, has (+1/0) at 3.20 eV; (0/−1) at 3.97 eV; (−1/−2) at 5.79 eV; (−2/−3) at 6.42 eV.", "At a charge of −1, with two unpaired electrons and 67% of the atoms' spin on one Pd, it has 6 O at 2.17 Å, where Al had 6 O at 1.92 Å. At a charge of 0, with one unpaired electron and 58% of the atoms' spin on one Pd, it has 6 O at 2.01 to 2.18 Å, where Al had 6 O at 1.92 Å. At a charge of −2, with one unpaired electron and 73% of the atoms' spin on one Pd, it has 6 O at 2.19 to 2.51 Å, where Al had 6 O at 1.92 Å. At a charge of +1, it has 6 O at 1.98 Å, where Al had 6 O at 1.92 Å. At a charge of −3, it has 4 O at 2.10 to 2.52 Å and 1 Mg at 2.51 Å, where Al had 6 O at 1.92 Å (of which 2 O are now 2.72 to 2.96 Å away), and lies 0.9 Å off the site, and one O atom has moved 0.8 Å away from the defect's site.", "The defect's own relaxation in HSE06 gained 0.05 eV at +1, 0.03 eV at 0, 0.00 eV at −1, 0.01 eV at −2 and 0.01 eV at −3.", "At a charge of −1 the defect can capture a hole from the valence-band top, which frees 3.76 eV. The atoms then move, by 1.5 amu^½ Å in mass-weighted distance, and give 1.39 eV to phonons, so the emission peaks at 2.36 eV. Of that relaxation, 0.45 eV is the correction for the cell's size, mostly for the ions' polarisation beyond it. The motion and its forces are only those within the cell. By the forces that set off that motion, the phonons' mean energy is 66 meV, and so the Huang–Rhys factor is 21. That makes the band 0.71 eV wide at half its height in the cold, and 0.77 eV at 300 K. The two states' parabolas cross 1.0 eV up, which is the classical barrier to capture without light. Any error in HSE06's gap passes into these energies. Stiff modes rule the phonons' mean energy, so the Huang–Rhys factor is a lower bound. This isn't the light of a transition within Pd's own d or f shells, which wasn't calculated. This hybrid's light, as it's calculated here, wasn't checked against measurement.", "Where Pd has a partly filled d or f shell, its levels are less sure, since its starting structures and spins come from semilocal functionals, and a hybrid too can misplace such a shell.", "HSE06 often makes so wide a gap too narrow, by a few tenths of an eV or, in the widest, by over 2 eV, so levels may lie further from one edge or both than is given, and one just inside the true gap may be missed."], "on DD-RSH-CAM": ["Our DFT code then relaxed the perfect cell and five of the defect's structures in DD-RSH-CAM, on the same lattice. The perfect cell's atoms moved by up to 0.01 Å, which gained 0.05 eV, and the defect's structures were given the same moves beforehand. The valence-band top and the gap of 9.24 eV are DD-RSH-CAM's by our DFT code for the crystal's own cell, whose atoms were relaxed likewise, but on a k-mesh and with its symmetry kept. That narrowed the gap by 0.02 eV. DD-RSH-CAM's share of exact exchange falls from 100% at short range to 34% at long range, which is the inverse of the crystal's electronic permittivity, and is half way between at 0.3 Å.", "At each structure's end our DFT code searched for a lower electronic state, with the net spin free. The atoms were held in that search, so it can miss a state that is lower only once they have moved. For the states that count it found none more than 0.03 eV lower.", "With r²SCAN, VASP also relaxed the states that are stable or nearly so in a larger supercell, of 182 atoms whose images lie 12.8 Å apart, and corrected them likewise. That changed their energies by −0.06 eV at +1, −0.05 eV at 0, −0.10 eV at −1, −0.13 eV at −2 and −0.42 eV at −3. DD-RSH-CAM wasn't run in that cell, and its energies at those charges are given the same changes. A still larger cell might move a level by up to as much again, either way. Any other charge takes the change of the nearest one that was repeated.", "As the Fermi level rises through the gap, the defect's charge goes from +1 to 0, then −1, then −2, then −3. (+1/0) lies 4.00 eV above the valence-band top and 5.23 eV below the conduction-band bottom. (0/−1) lies 4.62 eV above the valence-band top and 4.61 eV below the conduction-band bottom. (−1/−2) lies 7.10 eV above the valence-band top and 2.13 eV below the conduction-band bottom. (−2/−3) lies 8.22 eV above the valence-band top and 1.02 eV below the conduction-band bottom.", "Counting from the valence-band top, the study from r²SCAN's energies, in HSE06's gap of 7.2 eV, has (+1/0) at 3.20 eV; (0/−1) at 3.97 eV; (−1/−2) at 5.79 eV; (−2/−3) at 6.42 eV. That puts (+1/0) 3.98 eV, (0/−1) 3.21 eV, (−1/−2) 1.39 eV and (−2/−3) 0.76 eV below HSE06's conduction-band bottom.", "At a charge of −1, with two unpaired electrons and 71% of the atoms' spin on one Pd, it has 6 O at 2.16 Å, where Al had 6 O at 1.91 Å. At a charge of 0, with one unpaired electron and 65% of the atoms' spin on one Pd, it has 6 O at 2.00 to 2.18 Å, where Al had 6 O at 1.91 Å. At a charge of −2, with one unpaired electron and 77% of the atoms' spin on one Pd, it has 6 O at 2.21 to 2.48 Å, where Al had 6 O at 1.91 Å. At a charge of +1, it has 6 O at 1.96 Å, where Al had 6 O at 1.91 Å. At a charge of −3, it has 4 O at 2.10 to 2.53 Å and 1 Mg at 2.51 Å, where Al had 6 O at 1.91 Å (of which 2 O are now 2.76 to 2.98 Å away), and lies 0.9 Å off the site, and one O atom has moved 0.7 Å away from the defect's site.", "The defect's own relaxation in DD-RSH-CAM gained 0.10 eV at +1, 0.06 eV at 0, 0.01 eV at −1, 0.03 eV at −2 and 0.03 eV at −3.", "At a charge of −1 the defect can capture a hole from the valence-band top, which frees 4.62 eV. The atoms then move, by 1.6 amu^½ Å in mass-weighted distance, and give 1.61 eV to phonons, so the emission peaks at 3.01 eV. Of that relaxation, 0.46 eV is the correction for the cell's size, mostly for the ions' polarisation beyond it. The motion and its forces are only those within the cell. By the forces that set off that motion, the phonons' mean energy is 69 meV, and so the Huang–Rhys factor is 23. That makes the band 0.78 eV wide at half its height in the cold, and 0.84 eV at 300 K. The two states' parabolas cross 1.4 eV up, which is the classical barrier to capture without light. Any error in DD-RSH-CAM's gap passes into these energies. Stiff modes rule the phonons' mean energy, so the Huang–Rhys factor is a lower bound. This isn't the light of a transition within Pd's own d or f shells, which wasn't calculated. This hybrid's light, as it's calculated here, wasn't checked against measurement.", "Where Pd has a partly filled d or f shell, its levels are less sure, since its starting structures and spins come from semilocal functionals, and a hybrid too can misplace such a shell.", "In our tests on oxides of Zn, Cd or main-group metals, DD-RSH-CAM's gap was usually wider than the measured one, in nine of them by 0.7 eV on average. So this gap may be too wide, and levels may lie nearer one edge or both than is given."]}, "run_times": ["HSE06 single point, with a search for lower states, in our DFT code, 2 runs (84 atoms): 163 to 2,314 s each on 8 vCPUs (AMD EPYC, Intel Xeon).", "HSE06 relaxation, with a search for lower states, in our DFT code, 6 runs (84 atoms): 75 to 821 s each on 8 vCPUs (AMD EPYC, Intel Xeon).", "HSE06 band edges of the host in our DFT code (14 atoms): 12 s on 16 vCPUs (AMD EPYC).", "HSE06 relaxation of the host's own cell in our DFT code (14 atoms): 20 s on 8 vCPUs (AMD EPYC).", "HSE06 band edges of the host in our DFT code (14 atoms): 80 s on 8 vCPUs (Intel Xeon).", "DD-RSH-CAM single point, with a search for lower states, in our DFT code, 2 runs (84 atoms): 335 to 2,454 s each on 8 vCPUs (AMD EPYC, Intel Xeon).", "DD-RSH-CAM relaxation, with a search for lower states, in our DFT code, 6 runs (84 atoms): 305 to 1,271 s each on 8 vCPUs (AMD EPYC, Intel Xeon).", "DD-RSH-CAM band edges of the host in our DFT code (14 atoms): 18 s on 16 vCPUs (AMD EPYC).", "DD-RSH-CAM relaxation of the host's own cell in our DFT code (14 atoms): 108 s on 8 vCPUs (Intel Xeon).", "DD-RSH-CAM band edges of the host in our DFT code (14 atoms): 52 s on 8 vCPUs (AMD EPYC).", "HSE06 single point of a reference in our DFT code, 2 runs (1 atoms): 11 to 21 s each on 8 vCPUs (AMD EPYC).", "r²SCAN single point, with a search for lower states, in our DFT code, 6 runs (84 atoms): 34 to 168 s each on 8 vCPUs (AMD EPYC, Intel Xeon).", "r²SCAN single point of a reference in our DFT code, 2 runs (1 atoms): 3 s each on 8 vCPUs (AMD EPYC).", "G₀W₀ of the host in our DFT code (14 atoms): 7 s on 16 vCPUs (AMD EPYC).", "G₀W₀ of a doped supercell in our DFT code, 2 runs (84 atoms): 40 to 82 s each on 16 vCPUs (AMD EPYC, Intel Xeon)."]}